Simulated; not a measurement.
{"formula": "CsPuCl6", "space_group": "P-31c", "property": "phonon spectrum", "method": {"name": "harmonic phonons by finite displacements in r²SCAN+rVV10", "program": "Our DFT code for the forces and phonopy 4.13 for the interpolation, with our own scripts for the force constants and sums", "known_error": "In our tests of r²SCAN, 11 of 136 crystals with a measured structure had an imaginary mode, and in 7 crystals whose lowest mode was at 20i to 73i cm⁻¹, VASP's lay within 9 cm⁻¹ of it."}, "notes": ["The force constants are from frozen waves at 6 distinct wavevectors, on a superlattice that is at least 13 Å across.", "Its magnetic state has less symmetry than its space group, as has any distortion that comes with it, which can split modes, and where it makes two kinds of one named point, the softer is listed.", "The LO–TO splitting is from Born charges and ε∞ found by perturbation theory in our DFT code with PBEsol+U, on the crystal as relaxed in PBEsol+U, with a U of 4 eV on Pu, so the longitudinal modes and the highest frequency are less sure than the rest.", "The zone's boundary is listed only where a wave doubles the cell.", "The dispersion's lines are in the reciprocal axes of the conventional cell, and run from Γ up to the wave that doubles the primitive cell. A point with * is interpolated, which is least sure for the lowest branches, and can make a real mode imaginary. At ζ = 0 the longitudinal modes have their shift for that direction. The moments make some equivalent directions unlike. Each line is only one of those, and its indices don't say which.", "A negative frequency is an imaginary one.", "The vibrations are calculated without spin–orbit coupling, which can shift them with such heavy atoms.", "We haven't tested the vibrations of any compound of Np, Pu, Am or Cm against measurement.", "The remaining notes are on the crystal's structure and ground state.", "A partly filled 5f shell has several states in r²SCAN, and a calculation can end in one that is up to 0.1 eV per atom above the lowest, with another gap and another ranking of the magnetic orders.", "r²SCAN puts the filled 5f levels of plutonium too high and the empty ones too low, so the real gap may be much wider than r²SCAN's, as it was by 1.5 to 2 eV in our tests of three dioxides.", "r²SCAN+rVV10 can choose the wrong magnetic order, or give one to a crystal that really has none."], "caution": "Some of these results are doubtful; see the notes after them.", "values": {"has_imaginary_modes": true, "most_imaginary_frequency_cm-1": -32, "most_imaginary_at": "Γ", "highest_frequency_cm-1": 331, "optical_frequencies_at_gamma_cm-1": [-32, -32, -11, 19, 19, 30, 33, 33, 45, 45, 51, 51, 58, 58, 65, 83, 83, 96, 97, 101, 101, 124, 124, 127, 127, 130, 130, 131, 132, 132, 134, 136, 136, 260, 260, 273, 273, 296, 296, 307, 307, 310, 318, 320, 331], "frequencies_at_zone_boundary_cm-1": {"M": [-30, -17, -15, 14, 22, 27, 29, 39, 42, 42, 50, 50, 54, 54, 56, 66, 71, 74, 78, 81, 96, 98, 103, 106, 114, 115, 119, 125, 126, 127, 127, 128, 129, 132, 133, 137, 261, 272, 276, 292, 296, 298, 307, 308, 312, 314, 316, 327], "L": [-16, -16, 17, 17, 27, 27, 35, 35, 37, 37, 46, 46, 52, 52, 58, 58, 70, 70, 88, 88, 94, 94, 104, 104, 115, 115, 123, 123, 126, 126, 128, 128, 130, 130, 135, 135, 266, 266, 282, 282, 303, 303, 303, 303, 315, 315, 321, 321], "A": [-12, -12, -11, -11, 15, 15, 15, 15, 19, 19, 35, 35, 50, 50, 50, 50, 63, 63, 93, 93, 93, 93, 97, 97, 126, 126, 128, 128, 128, 128, 132, 132, 134, 134, 134, 134, 265, 265, 265, 265, 302, 302, 302, 302, 319, 319, 330, 330]}, "dispersion_cm-1": {"(ζ, 0, 0)": {"ζ = 0": [-32, -32, -11, 0, 0, 0, 19, 19, 30, 33, 33, 45, 51, 51, 52, 58, 58, 65, 83, 83, 96, 97, 101, 101, 124, 124, 127, 127, 130, 131, 131, 132, 132, 134, 136, 136, 260, 260, 273, 273, 296, 296, 307, 310, 318, 319, 320, 331], "ζ = 1/4*": [-29, -27, -10, -1, 20, 22, 27, 33, 36, 39, 39, 44, 47, 52, 57, 59, 65, 69, 81, 83, 99, 100, 100, 101, 119, 119, 125, 125, 127, 129, 130, 131, 131, 133, 134, 136, 260, 266, 272, 281, 297, 301, 306, 307, 316, 317, 321, 325], "ζ = 1/2": [-30, -17, -15, 14, 22, 27, 29, 39, 42, 42, 50, 50, 54, 54, 56, 66, 71, 74, 78, 81, 96, 98, 103, 106, 114, 115, 119, 125, 126, 127, 127, 128, 129, 132, 133, 137, 261, 272, 276, 292, 296, 298, 307, 308, 312, 314, 316, 327]}, "(ζ, ζ, 0)": {"ζ = 0": [-32, -32, -11, 0, 0, 0, 19, 19, 30, 33, 33, 45, 51, 51, 52, 58, 58, 65, 83, 83, 96, 97, 101, 101, 124, 124, 127, 127, 130, 131, 131, 132, 132, 134, 136, 136, 260, 260, 273, 273, 296, 296, 307, 310, 318, 319, 320, 331], "ζ = 1/3*": [-16, -13, -13, 24, 24, 25, 28, 41, 41, 45, 45, 51, 54, 54, 64, 64, 64, 73, 82, 82, 97, 97, 103, 104, 114, 116, 119, 125, 125, 128, 128, 128, 130, 130, 133, 133, 268, 268, 281, 281, 296, 306, 306, 307, 313, 316, 319, 319], "ζ = 1/2": [-30, -17, -15, 14, 22, 27, 29, 39, 42, 42, 50, 50, 54, 54, 56, 66, 71, 74, 78, 81, 96, 98, 103, 106, 114, 115, 119, 125, 126, 127, 127, 128, 129, 132, 133, 137, 261, 272, 276, 292, 296, 298, 307, 308, 312, 314, 316, 327]}, "(0, 0, ζ)": {"ζ = 0": [-32, -32, -11, 0, 0, 0, 19, 19, 33, 33, 42, 45, 45, 51, 51, 58, 58, 65, 83, 83, 96, 99, 101, 101, 124, 126, 127, 127, 130, 130, 131, 132, 132, 134, 136, 136, 260, 260, 273, 273, 296, 296, 307, 307, 318, 320, 324, 331], "ζ = 1/4*": [-28, -28, 4, 7, 7, 16, 17, 17, 27, 27, 35, 46, 47, 47, 55, 55, 57, 65, 87, 87, 96, 98, 99, 99, 125, 126, 127, 128, 129, 129, 131, 133, 133, 133, 136, 136, 261, 261, 271, 271, 298, 298, 306, 306, 318, 319, 327, 331], "ζ = 1/2": [-12, -12, -11, -11, 15, 15, 15, 15, 19, 19, 35, 35, 50, 50, 50, 50, 63, 63, 93, 93, 93, 93, 97, 97, 126, 126, 128, 128, 128, 128, 132, 132, 134, 134, 134, 134, 265, 265, 265, 265, 302, 302, 302, 302, 319, 319, 330, 330]}}, "density_of_states": {"bin_width_cm-1": 20, "percent_of_modes": [5, 10, 13, 5, 9, 7, 21, 0, 0, 0, 0, 0, 0, 7, 3, 12, 3], "percent_imaginary": 4.7}, "mean_frequency_cm-1": null, "zero_point_energy_meV_per_atom": null, "vibrational_entropy_J_per_K_mol_atoms": null, "isochoric_heat_capacity_J_per_K_mol_atoms": null}, "structure": {"cell": {"a": 6.956, "c": 12.72}, "sites": [["Cs", "2c", "1/3", "2/3", 0.25], ["Pu", "2b", 0, 0, 0], ["Cl", "12i", 0.1148, 0.3352, 0.6132]], "relaxed_in": "r²SCAN+rVV10", "starting_structure": "a calculated one from the Alexandria database"}, "ground_state": {"method": "r²SCAN+rVV10", "program": "our DFT code", "energy_above_hull_meV_per_atom": 64, "magnetic_order": "antiferromagnetic"}, "notes_on_the_results": {"notes": ["There are imaginary modes at 6 of the 6 wavevectors that were calculated. The lowest calculated mode is 32i cm⁻¹ at Γ. It has 92% of its kinetic energy on Cl. Cl moves furthest. So the crystal would distort at 0 K, unless zero-point motion prevents it. Heat can make such a structure stable, which harmonic phonons can't show.", "The optical frequencies at Γ are without the shift of the longitudinal modes, which takes none above the highest.", "The sums over the modes don't count as values, since they need every mode to be real. With every imaginary mode, which is 4.7% of all, taken as a real one of the same size, the sums over the zone give a mean frequency of 132 cm⁻¹, a zero-point energy of 24.6 meV per atom, and at 298 K an entropy of 46.1 and a heat capacity of 23.7 J/(K·mol of atoms). The lowest gap in the spectrum runs from 106 to 113 cm⁻¹.", "The forces are those of its calculated antiferromagnetic order at 0 K.", "The remaining notes are on the crystal's structure and ground state.", "The ground state's moments on plutonium are the spins alone, without the orbital moments that spin–orbit coupling brings. The real moments on plutonium, and their order, may be quite different, or they may vanish."]}, "run_times": {"this_property": ["Our DFT code, r²SCAN+rVV10 single point, 96 runs (spin-polarised): from 13 min (32 atoms, 32 k-points) to 3.5 h (64 atoms, 16 k-points) on 16 vCPUs, summing to 102 h.", "Our DFT code, r²SCAN+rVV10 single point, 22 runs (64 atoms, 16 k-points, spin-polarised): 29 min to 1.8 h each on 32 vCPUs, summing to 26 h.", "Our DFT code, r²SCAN+rVV10 single point, with its SCF unconverged, 15 runs (64 atoms, 16 k-points, spin-polarised): 71 min to 3.3 h each on 16 vCPUs, summing to 27 h.", "Our DFT code, PBEsol+U single point, with its SCF unconverged (32 atoms, 8 k-points, spin-polarised): 3.9 min on 4 vCPUs (Intel Xeon).", "Our DFT code, PBEsol+U single point, 2 runs (32 atoms, spin-polarised): 50 s (45 k-points) and 3.0 min (8 k-points) on 16 vCPUs (AMD EPYC).", "Our DFT code, PBEsol+U single point (32 atoms, 8 k-points, spin-polarised): 93 s on 4 vCPUs (Intel Xeon).", "Our DFT code, PBEsol+U search for the lowest filling of the orbitals (32 atoms, 4 k-points, spin-polarised, light settings): 9.6 min on 4 vCPUs (Intel Xeon).", "Our DFT code, PBEsol+U relaxation (32 atoms, 20 k-points, spin-polarised, 7 steps): 4.3 min on 16 vCPUs (AMD EPYC).", "Our DFT code, PBEsol+U single point with band energies, 2 runs (32 atoms, 45 k-points, spin-polarised): 64 s (bands at 24 k-points) and 3.3 min (bands at 55 k-points) on 16 vCPUs.", "Our DFT code, PBEsol+U DFPT permittivity and Born charges with their ground state (32 atoms, 24 k-points, 32-point k-mesh for the field's response in a reduced basis, spin-polarised): 10 min on 32 vCPUs (AMD EPYC).", "phonopy, phonon spectrum and thermal properties from given force constants (16 atoms): 5 s on 4 vCPUs (AMD EPYC).", "phonopy, phonon density of states from given force constants (16 atoms): 2 s on 4 vCPUs (AMD EPYC).", "phonopy, phonon dispersion from given force constants (16 atoms): 1 s on 4 vCPUs (AMD EPYC).", "Together these used 2915 vCPU-hours."]}}